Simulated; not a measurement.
{"material": "amorphous Hf₀.₈Pr₀.₂O₁.₆₃N₀.₁₈ on AlGaAs₂", "family": "amorphous insulators on silicon, germanium and other cubic channels", "design": {"channel": "AlGaAs2", "host": "Hf", "guest": "Pr", "share": 0.2, "nitrogen": 0.1}, "what": "one periodic stack of amorphous Hf₀.₈Pr₀.₂O₁.₆₃N₀.₁₈ and AlGaAs₂(001), with two interfaces", "formula": "Al24Ga24Hf36Pr9As40N9O84", "method": "A stack is periodic, with two abrupt interfaces on AlGaAs₂(001), and has no native oxide, interlayer, hydrogen or fixed charge. Both of the channel's faces end in Al and Ga. The insulator has just enough extra anions to take the electrons of the faces' cut bonds. The channel is an unstrained, ordered cell of eight atoms, and not a random alloy. The insulator was melted and quenched between the faces by the learned potential PET-MAD, with every mass set to 25 u, under restraints that keep the channel whole, its back bonds free of anions, the anions apart and the film unpolarised. Then r²SCAN relaxed it for up to about eight steps at one k-point, with the channel's inner planes held, and lined up the two sides by the potentials at their atoms. The insulator's edges are medians over 6 cells of the glass alone, which PET-MAD quenched and r²SCAN relaxed. They are from PBE0 with 1/ε∞ of exact exchange, in one snapshot of PET-MAD's zero-point and 300 K vibrations. The channel's edges are HSE06's at r²SCAN's lattice, with the valence edge raised as spin–orbit coupling raises r²SCAN's. The code is our DFT code, but for the channel's lattice and spin–orbit shift and the glass's ε∞, which are VASP's.", "check_against_measurements": {"summary": "This method failed its check, against internal photoemission from one group on 12 channels and photoemission from seven groups on silicon. Between channels, a change in the insulator's conduction edge over the channel's valence edge was 0.68 eV off (root mean square), where 0.5 was allowed and predicting no change gives 0.70. A change of insulator was 0.69 eV off for electrons, against 0.64, and 0.87 for holes, against 0.92. Without silica, both were about twice as far off as predicting no change. Against internal photoemission, the conduction edges of insulators other than silica lay 0.5 eV too low on silicon, on average, and 0.5 eV too high on germanium. Barriers for holes were 0.7 eV too high on average, and Al₂O₃'s and HfO₂'s on silicon 0.9 to 2.3 eV too high. Nine of the alloy channels weren't compared, SiGe among them. The channel's gap, which the barrier for electrons subtracts, is unchecked, as are the density, the permittivity and the bonds.", "properties": {}}, "known_limit": "Where our DFT code holds a lanthanide's 4f shell in the core, it uses pslibrary's PAW files with an added f projector. That projector was set by agreement with VASP, so a repeat in VASP isn't wholly independent.", "caveats": ["The potential feels no long-range field, and it sets where the ions near the interface end up, and so the interface's dipole. Melting eight pairs again in r²SCAN moved their mean barriers by up to 0.7 eV, and the standard errors leave that out.", "A stack has a gap if r²SCAN gives it over 0.3 eV at its one k-point. The others are averaged in, and the mean is unsound if they are the majority.", "The learned potential treated Pr as La. DFT has Pr with its 4f shell in the core, so the edges leave out any 4f levels.", "By our own rule, a cell is partly crystallised if its cations' strongest Bragg peak is over half a perfect crystal's. Glassy ones have 0.15 to 0.4 of it, and some lie between.", "The hybrid's gaps of these glasses can miss those of real films by about 2 eV either way. Silica's is 9.9 eV against a measured 8.9 (Afanas'ev and Stesmans, 2000)."], "this_stack": {"electron_barrier_ev": 1.192, "hole_barrier_ev": 2.263, "r2scan_gap_at_one_k_point_ev": 2.038}, "mean_of_all_stacks": {"electron_barrier_ev": 1.237, "hole_barrier_ev": 2.22, "percent_with_a_gap": 100.0}, "partly_crystallised": false, "strongest_bragg_peak_of_the_cations": 0.23, "mean_atom_of_the_channel_faces": {"bonds_to_insulator_anions": 2.062, "bonds_to_insulator_cations": 0.125, "bonds_along_the_face": 0.0, "share_with_under_four_bonds": 0.062}, "largest_force_left_ev_angstrom": 0.115, "quench_ps": 13.8, "structure_from_learned_potential": {"lattice_angstrom": [[11.347, 0.0, 0.0], [0.0, 11.347, 0.0], [0.0, 0.0, 31.123]], "sites_fractional": [["Al", 0.9701, 0.9713, 0.4608], ["Ga", 0.274, 0.2631, 0.4554], ["Al", 0.0398, 0.5229, 0.4621], ["Ga", 0.248, 0.7268, 0.447], ["Al", 0.5349, 0.0294, 0.4572], ["Ga", 0.7416, 0.2485, 0.4492], ["Al", 0.4489, 0.4902, 0.4686], ["Ga", 0.7777, 0.7588, 0.454], ["As", 0.1254, 0.3712, 0.4137], ["As", 0.3845, 0.1237, 0.4103], ["As", 0.1258, 0.8793, 0.4125], ["As", 0.3857, 0.615, 0.4068], ["As", 0.6135, 0.3913, 0.4151], ["As", 0.8778, 0.1175, 0.4111], ["As", 0.6305, 0.8745, 0.4127], ["As", 0.8894, 0.6183, 0.4112], ["Al", 0.0007, 0.2483, 0.3661], ["Ga", 0.2529, 0.002, 0.3648], ["Al", 0.0006, 0.7506, 0.3647], ["Ga", 0.2469, 0.4946, 0.3643], ["Al", 0.5048, 0.2576, 0.3657], ["Ga", 0.7505, 0.9994, 0.3642], ["Al", 0.5055, 0.752, 0.3647], ["Ga", 0.7503, 0.5004, 0.367], ["As", 0.1246, 0.125, 0.319], ["As", 0.3754, 0.375, 0.319], ["As", 0.1246, 0.625, 0.319], ["As", 0.3754, 0.875, 0.319], ["As", 0.6246, 0.125, 0.319], ["As", 0.8754, 0.375, 0.319], ["As", 0.6246, 0.625, 0.319], ["As", 0.8754, 0.875, 0.319], ["Al", 0.0, 0.0, 0.2734], ["Ga", 0.25, 0.25, 0.2734], ["Al", 0.0, 0.5, 0.2734], ["Ga", 0.25, 0.75, 0.2734], ["Al", 0.5, 0.0, 0.2734], ["Ga", 0.75, 0.25, 0.2734], ["Al", 0.5, 0.5, 0.2734], ["Ga", 0.75, 0.75, 0.2734], ["As", 0.1246, 0.375, 0.2279], ["As", 0.3754, 0.125, 0.2279], ["As", 0.1246, 0.875, 0.2279], ["As", 0.3754, 0.625, 0.2279], ["As", 0.6246, 0.375, 0.2279], ["As", 0.8754, 0.125, 0.2279], ["As", 0.6246, 0.875, 0.2279], ["As", 0.8754, 0.625, 0.2279], ["Al", 0.0, 0.25, 0.1823], ["Ga", 0.25, 0.0, 0.1823], ["Al", 0.0, 0.75, 0.1823], ["Ga", 0.25, 0.5, 0.1823], ["Al", 0.5, 0.25, 0.1823], ["Ga", 0.75, 0.0, 0.1823], ["Al", 0.5, 0.75, 0.1823], ["Ga", 0.75, 0.5, 0.1823], ["As", 0.1246, 0.125, 0.1367], ["As", 0.3754, 0.375, 0.1367], ["As", 0.1246, 0.625, 0.1367], ["As", 0.3754, 0.875, 0.1367], ["As", 0.6246, 0.125, 0.1367], ["As", 0.8754, 0.375, 0.1367], ["As", 0.6246, 0.625, 0.1367], ["As", 0.8754, 0.875, 0.1367], ["Al", 0.9996, 0.0014, 0.0929], ["Ga", 0.2525, 0.2468, 0.0912], ["Al", 0.9926, 0.5054, 0.0926], ["Ga", 0.2562, 0.7494, 0.0896], ["Al", 0.4989, 0.9961, 0.0875], ["Ga", 0.7495, 0.2519, 0.0915], ["Al", 0.4909, 0.5075, 0.0917], ["Ga", 0.7432, 0.7578, 0.0896], ["As", 0.1175, 0.3778, 0.0509], ["As", 0.3851, 0.136, 0.0423], ["As", 0.1188, 0.8816, 0.0455], ["As", 0.3914, 0.6394, 0.0424], ["As", 0.6149, 0.3755, 0.0482], ["As", 0.8813, 0.1278, 0.0475], ["As", 0.6177, 0.8638, 0.0373], ["As", 0.8694, 0.6291, 0.0441], ["Al", 1.0, 0.258, 0.0012], ["Ga", 0.2292, 0.0319, 0.0041], ["Al", 0.0242, 0.7238, 0.0015], ["Ga", 0.241, 0.5164, 0.0133], ["Al", 0.549, 0.253, 0.9873], ["Ga", 0.7471, 0.0082, 0.0031], ["Al", 0.5433, 0.7287, 0.9688], ["Ga", 0.7057, 0.5315, 0.0084], ["Hf", 0.7065, 0.9424, 0.8932], ["O", 0.0039, 0.3056, 0.7104], ["O", 0.2735, 0.4525, 0.9576], ["O", 0.8992, 0.8472, 0.4798], ["O", 0.0267, 0.55, 0.8902], ["Hf", 0.7779, 0.6142, 0.6383], ["O", 0.5839, 0.8675, 0.6704], ["O", 0.2512, 0.8251, 0.8789], ["Hf", 0.4985, 0.7434, 0.6352], ["O", 0.9121, 0.3114, 0.9583], ["Hf", 0.2516, 0.767, 0.8096], ["O", 0.1264, 0.1233, 0.8287], ["Hf", 0.6121, 0.4767, 0.9096], ["O", 0.5294, 0.8872, 0.7648], ["O", 0.2259, 0.8701, 0.7502], ["O", 0.1258, 0.3363, 0.8978], ["O", 0.813, 0.5109, 0.7659], ["O", 0.4075, 1.0, 0.8991], ["O", 0.6254, 0.6503, 0.6074], ["N", 0.9656, 0.512, 0.5121], ["Hf", 0.8874, 0.3872, 0.5462], ["Pr", 0.231, 0.301, 0.8265], ["Hf", 0.4417, 0.0535, 0.7752], ["Hf", 0.7634, 0.1899, 0.9321], ["O", 0.0683, 0.7499, 0.7981], ["O", 0.2317, 0.4818, 0.5733], ["O", 0.129, 0.1876, 0.9801], ["O", 0.4676, 0.9658, 0.5009], ["O", 0.9044, 0.0725, 0.6634], ["O", 0.284, 0.1526, 0.762], ["O", 0.7817, 0.4622, 0.8948], ["N", 0.8275, 0.0107, 0.9457], ["O", 0.7182, 0.0501, 0.7249], ["O", 0.1354, 0.3993, 0.6485], ["N", 0.0684, 0.471, 0.7668], ["Hf", 0.2791, 0.52, 0.638], ["N", 0.6448, 0.1071, 0.892], ["O", 0.2991, 0.4255, 0.7014], ["Hf", 0.2219, 0.0084, 0.8794], ["O", 0.9801, 0.2524, 0.5772], ["Pr", 0.9154, 0.6952, 0.5423], ["O", 0.3733, 0.3661, 0.4843], ["O", 0.0265, 0.9463, 0.5967], ["O", 0.415, 0.7314, 0.8345], ["O", 0.7711, 0.3088, 0.7214], ["O", 0.4213, 0.1823, 0.8295], ["Hf", 0.7706, 0.5236, 0.8313], ["O", 0.598, 0.8433, 0.933], ["N", 0.8787, 0.8809, 0.7213], ["O", 0.7298, 0.7774, 0.778], ["O", 0.9088, 0.1845, 0.7845], ["Hf", 0.9468, 0.0838, 0.842], ["O", 0.4318, 0.5805, 0.5141], ["O", 0.2803, 0.1831, 0.8922], ["O", 0.9018, 0.5145, 0.6793], ["O", 0.6548, 0.139, 0.9856], ["O", 0.6828, 0.4503, 0.6583], ["Hf", 0.684, 0.1874, 0.5386], ["O", 0.5802, 0.1679, 0.7805], ["O", 0.2747, 0.9659, 0.5763], ["O", 0.7212, 0.7117, 0.5071], ["N", 0.0411, 0.9772, 0.8833], ["Hf", 0.9635, 0.0799, 0.5621], ["O", 0.5083, 0.8648, 0.5886], ["O", 0.8702, 0.7628, 0.6255], ["O", 0.0326, 0.0369, 0.5064], ["O", 0.5015, 0.3564, 0.8747], ["O", 0.3102, 0.1764, 0.6275], ["Hf", 0.9522, 0.8951, 0.6562], ["Hf", 0.6874, 0.8659, 0.7211], ["Hf", 0.9156, 0.3557, 0.7651], ["O", 0.1193, 0.8577, 0.6656], ["Hf", 0.4733, 0.1708, 0.8929], ["O", 0.1315, 0.6215, 0.99], ["N", 0.1637, 0.6292, 0.674], ["O", 0.8526, 0.521, 0.5894], ["Hf", 0.2609, 0.7559, 0.7008], ["Pr", 0.8788, 0.3109, 0.6504], ["N", 0.7891, 0.2951, 0.504], ["Hf", 0.9566, 0.3893, 0.8979], ["Pr", 0.2175, 0.2311, 0.6879], ["O", 0.3088, 0.6631, 0.7582], ["O", 0.2392, 0.1845, 0.5064], ["O", 0.5462, 0.3771, 0.7358], ["O", 0.9893, 0.9786, 0.7864], ["O", 0.4252, 0.4204, 0.6193], ["O", 0.3326, 0.6848, 0.5971], ["O", 0.8285, 0.9386, 0.8422], ["O", 0.596, 0.207, 0.6539], ["Hf", 0.1629, 0.0245, 0.7717], ["Hf", 0.0084, 0.9542, 0.9433], ["O", 0.5258, 0.2301, 0.5685], ["O", 0.6409, 0.3269, 0.9451], ["Hf", 0.5289, 0.3252, 0.808], ["Hf", 0.3997, 0.5169, 0.7407], ["Hf", 0.5692, 0.7388, 0.8037], ["O", 0.7391, 0.3107, 0.587], ["O", 0.2086, 0.6086, 0.8406], ["Hf", 0.0443, 0.5772, 0.8209], ["O", 0.4067, 0.6315, 0.6806], ["Hf", 0.0687, 0.4952, 0.6991], ["Hf", 0.8984, 0.8219, 0.7932], ["O", 0.9326, 0.4157, 0.8318], ["O", 0.8878, 0.2132, 0.882], ["Pr", 0.2613, 0.9836, 0.5032], ["O", 0.3423, 0.8541, 0.6547], ["O", 0.1668, 0.6066, 0.4774], ["N", 0.6173, 0.5847, 0.9626], ["O", 0.4092, 0.7173, 0.9377], ["Hf", 0.5826, 0.3466, 0.6177], ["O", 0.7933, 0.0622, 0.5593], ["O", 0.3103, 0.7779, 0.5006], ["O", 0.5614, 0.5943, 0.7613], ["O", 0.0019, 0.7849, 0.9507], ["O", 0.1254, 0.732, 0.5614], ["Hf", 0.2015, 0.8375, 0.6064], ["Hf", 0.6855, 0.5021, 0.7229], ["Pr", 0.3172, 0.2936, 0.5623], ["O", 0.3004, 0.9622, 0.8168], ["Hf", 0.2576, 0.6246, 0.5373], ["Hf", 0.9052, 0.0654, 0.7296], ["O", 0.704, 0.6682, 0.6966], ["Hf", 0.4434, 0.8302, 0.8901], ["O", 0.6328, 0.1338, 0.4775], ["O", 0.6904, 0.3736, 0.8154], ["O", 0.8825, 0.666, 0.8285], ["O", 0.6223, 0.5994, 0.8539], ["Pr", 0.5308, 0.7732, 0.5241], ["Pr", 0.4533, 0.0336, 0.6304], ["Hf", 0.2421, 0.2852, 0.9439], ["O", 0.1925, 0.9854, 0.9484], ["O", 0.3782, 0.4181, 0.7944], ["O", 0.4233, 0.2391, 0.9522], ["O", 0.5926, 0.861, 0.8517], ["O", 0.0862, 0.0789, 0.7184], ["Hf", 0.6201, 0.2007, 0.718], ["O", 0.4657, 0.0945, 0.7134], ["Pr", 0.198, 0.6418, 0.9182]]}, "structure_after_r2scan": {"lattice_angstrom": [[11.347, 0.0, 0.0], [0.0, 11.347, 0.0], [0.0, 0.0, 31.123]], "sites_fractional": [["Al", 0.971, 0.9685, 0.4606], ["Ga", 0.2728, 0.2629, 0.4552], ["Al", 0.0359, 0.5248, 0.4613], ["Ga", 0.2465, 0.7279, 0.4468], ["Al", 0.5325, 0.0285, 0.4559], ["Ga", 0.74, 0.2473, 0.4483], ["Al", 0.4473, 0.4906, 0.4681], ["Ga", 0.7746, 0.7606, 0.4542], ["As", 0.1241, 0.3715, 0.4137], ["As", 0.3831, 0.1252, 0.4096], ["As", 0.1261, 0.8798, 0.4122], ["As", 0.3841, 0.6161, 0.4067], ["As", 0.6134, 0.391, 0.4149], ["As", 0.8775, 0.1171, 0.4113], ["As", 0.6304, 0.8755, 0.4118], ["As", 0.8865, 0.6202, 0.411], ["Al", 0.0006, 0.2482, 0.3661], ["Ga", 0.2531, 0.0024, 0.3647], ["Al", 1.0, 0.7502, 0.3648], ["Ga", 0.2463, 0.4945, 0.3645], ["Al", 0.5046, 0.2577, 0.3654], ["Ga", 0.7513, 0.9999, 0.364], ["Al", 0.5051, 0.7523, 0.3647], ["Ga", 0.7499, 0.5008, 0.3667], ["As", 0.1246, 0.125, 0.319], ["As", 0.3754, 0.375, 0.319], ["As", 0.1246, 0.625, 0.319], ["As", 0.3754, 0.875, 0.319], ["As", 0.6246, 0.125, 0.319], ["As", 0.8754, 0.375, 0.319], ["As", 0.6246, 0.625, 0.319], ["As", 0.8754, 0.875, 0.319], ["Al", 0.0, 0.0, 0.2734], ["Ga", 0.25, 0.25, 0.2734], ["Al", 0.0, 0.5, 0.2734], ["Ga", 0.25, 0.75, 0.2734], ["Al", 0.5, 0.0, 0.2734], ["Ga", 0.75, 0.25, 0.2734], ["Al", 0.5, 0.5, 0.2734], ["Ga", 0.75, 0.75, 0.2734], ["As", 0.1246, 0.375, 0.2279], ["As", 0.3754, 0.125, 0.2279], ["As", 0.1246, 0.875, 0.2279], ["As", 0.3754, 0.625, 0.2279], ["As", 0.6246, 0.375, 0.2279], ["As", 0.8754, 0.125, 0.2279], ["As", 0.6246, 0.875, 0.2279], ["As", 0.8754, 0.625, 0.2279], ["Al", 0.0, 0.25, 0.1823], ["Ga", 0.25, 0.0, 0.1823], ["Al", 0.0, 0.75, 0.1823], ["Ga", 0.25, 0.5, 0.1823], ["Al", 0.5, 0.25, 0.1823], ["Ga", 0.75, 0.0, 0.1823], ["Al", 0.5, 0.75, 0.1823], ["Ga", 0.75, 0.5, 0.1823], ["As", 0.1246, 0.125, 0.1367], ["As", 0.3754, 0.375, 0.1367], ["As", 0.1246, 0.625, 0.1367], ["As", 0.3754, 0.875, 0.1367], ["As", 0.6246, 0.125, 0.1367], ["As", 0.8754, 0.375, 0.1367], ["As", 0.6246, 0.625, 0.1367], ["As", 0.8754, 0.875, 0.1367], ["Al", 0.999, 0.0013, 0.0926], ["Ga", 0.2514, 0.2474, 0.091], ["Al", 0.9927, 0.5051, 0.0918], ["Ga", 0.2574, 0.7474, 0.0895], ["Al", 0.499, 0.9952, 0.0874], ["Ga", 0.7488, 0.2518, 0.0916], ["Al", 0.4929, 0.5058, 0.0909], ["Ga", 0.7428, 0.7569, 0.0896], ["As", 0.1154, 0.3748, 0.0494], ["As", 0.3827, 0.135, 0.0418], ["As", 0.1194, 0.8797, 0.0456], ["As", 0.3903, 0.6363, 0.0407], ["As", 0.6129, 0.3707, 0.0471], ["As", 0.8772, 0.1254, 0.047], ["As", 0.6135, 0.8593, 0.0378], ["As", 0.8676, 0.6283, 0.0433], ["Al", 0.9949, 0.2547, 0.0006], ["Ga", 0.227, 0.03, 0.003], ["Al", 0.0235, 0.7245, 0.0014], ["Ga", 0.2389, 0.5126, 0.0106], ["Al", 0.539, 0.2445, 0.9874], ["Ga", 0.7409, 0.0042, 0.0035], ["Al", 0.5298, 0.7185, 0.9685], ["Ga", 0.7028, 0.5285, 0.0074], ["Hf", 0.6994, 0.9326, 0.8947], ["O", 0.0002, 0.3019, 0.7093], ["O", 0.2617, 0.4503, 0.9536], ["O", 0.899, 0.8452, 0.4797], ["O", 0.0162, 0.5428, 0.8899], ["Hf", 0.7697, 0.6121, 0.6366], ["O", 0.5745, 0.8637, 0.6699], ["O", 0.2438, 0.8201, 0.8778], ["Hf", 0.4898, 0.7411, 0.6342], ["O", 0.9057, 0.3052, 0.9574], ["Hf", 0.2427, 0.7598, 0.8087], ["O", 0.1161, 0.1165, 0.8269], ["Hf", 0.6042, 0.4693, 0.9093], ["O", 0.5188, 0.8811, 0.7644], ["O", 0.2134, 0.8624, 0.7493], ["O", 0.1183, 0.3289, 0.8942], ["O", 0.806, 0.5013, 0.7642], ["O", 0.4017, 0.9937, 0.8965], ["O", 0.6176, 0.6494, 0.6064], ["N", 0.9631, 0.5124, 0.5115], ["Hf", 0.8844, 0.3875, 0.5451], ["Pr", 0.2263, 0.2908, 0.8253], ["Hf", 0.4314, 0.0472, 0.7732], ["Hf", 0.7552, 0.1831, 0.9321], ["O", 0.0587, 0.7423, 0.7979], ["O", 0.2271, 0.4795, 0.572], ["O", 0.1218, 0.1836, 0.9781], ["O", 0.4654, 0.9624, 0.499], ["O", 0.8947, 0.0715, 0.6618], ["O", 0.2732, 0.1473, 0.7601], ["O", 0.7725, 0.4508, 0.8937], ["N", 0.8198, 0.0038, 0.9458], ["O", 0.7085, 0.0433, 0.7234], ["O", 0.128, 0.3961, 0.6479], ["N", 0.0625, 0.4626, 0.7671], ["Hf", 0.2726, 0.5145, 0.637], ["N", 0.6386, 0.0977, 0.8913], ["O", 0.297, 0.4168, 0.6995], ["Hf", 0.2159, 0.0038, 0.878], ["O", 0.9756, 0.2513, 0.5773], ["Pr", 0.9103, 0.6947, 0.5427], ["O", 0.3706, 0.3674, 0.4836], ["O", 0.0206, 0.9463, 0.5957], ["O", 0.4071, 0.7276, 0.8331], ["O", 0.7674, 0.2942, 0.7183], ["O", 0.4148, 0.1743, 0.8282], ["Hf", 0.7621, 0.5125, 0.8305], ["O", 0.5846, 0.8364, 0.9338], ["N", 0.8702, 0.8767, 0.7189], ["O", 0.7213, 0.7739, 0.7769], ["O", 0.9003, 0.1772, 0.7836], ["Hf", 0.9371, 0.0761, 0.8411], ["O", 0.4289, 0.5817, 0.5133], ["O", 0.2744, 0.1781, 0.8903], ["O", 0.8944, 0.5102, 0.6779], ["O", 0.6464, 0.1323, 0.9854], ["O", 0.6783, 0.4449, 0.6566], ["Hf", 0.6805, 0.1862, 0.5371], ["O", 0.5699, 0.1605, 0.7778], ["O", 0.2692, 0.9654, 0.5768], ["O", 0.7162, 0.7148, 0.507], ["N", 0.0347, 0.9753, 0.8835], ["Hf", 0.9598, 0.0799, 0.5608], ["O", 0.4997, 0.8634, 0.5884], ["O", 0.8633, 0.7595, 0.6224], ["O", 0.0326, 0.0358, 0.5059], ["O", 0.4967, 0.3481, 0.8725], ["O", 0.301, 0.1776, 0.6261], ["Hf", 0.9439, 0.8926, 0.654], ["Hf", 0.6802, 0.8602, 0.7199], ["Hf", 0.9082, 0.3473, 0.7642], ["O", 0.1084, 0.8472, 0.6642], ["Hf", 0.4677, 0.1647, 0.8922], ["O", 0.1299, 0.6216, 0.9904], ["N", 0.1575, 0.6222, 0.6735], ["O", 0.843, 0.5199, 0.5876], ["Hf", 0.2529, 0.7497, 0.7], ["Pr", 0.8744, 0.3101, 0.6486], ["N", 0.7856, 0.2956, 0.5032], ["Hf", 0.9485, 0.3805, 0.8969], ["Pr", 0.2078, 0.2275, 0.6874], ["O", 0.3015, 0.6562, 0.7575], ["O", 0.2367, 0.1846, 0.5058], ["O", 0.5424, 0.3709, 0.7336], ["O", 0.9792, 0.9714, 0.785], ["O", 0.4224, 0.4211, 0.6176], ["O", 0.324, 0.6845, 0.5963], ["O", 0.8221, 0.929, 0.8428], ["O", 0.5824, 0.2002, 0.6522], ["Hf", 0.1513, 0.0181, 0.77], ["Hf", 0.0051, 0.9541, 0.9434], ["O", 0.5204, 0.2317, 0.5655], ["O", 0.6298, 0.3177, 0.9441], ["Hf", 0.5219, 0.3177, 0.8064], ["Hf", 0.3935, 0.511, 0.7394], ["Hf", 0.5613, 0.733, 0.8029], ["O", 0.7345, 0.3054, 0.5863], ["O", 0.2002, 0.603, 0.8402], ["Hf", 0.0357, 0.5697, 0.8211], ["O", 0.3981, 0.628, 0.6794], ["Hf", 0.0615, 0.4899, 0.699], ["Hf", 0.8891, 0.815, 0.793], ["O", 0.9237, 0.4077, 0.831], ["O", 0.8784, 0.2052, 0.8811], ["Pr", 0.2598, 0.9829, 0.5045], ["O", 0.333, 0.8521, 0.6546], ["O", 0.1643, 0.6063, 0.4761], ["N", 0.6118, 0.5791, 0.9615], ["O", 0.3979, 0.7066, 0.9359], ["Hf", 0.5765, 0.341, 0.6163], ["O", 0.7909, 0.0603, 0.5562], ["O", 0.3079, 0.7771, 0.5003], ["O", 0.5549, 0.5888, 0.7596], ["O", 0.0065, 0.7833, 0.9496], ["O", 0.1191, 0.7322, 0.5596], ["Hf", 0.194, 0.835, 0.6055], ["Hf", 0.6797, 0.4972, 0.7212], ["Pr", 0.315, 0.2934, 0.5616], ["O", 0.2896, 0.9568, 0.8149], ["Hf", 0.2529, 0.6235, 0.5363], ["Hf", 0.8946, 0.0615, 0.7276], ["O", 0.6978, 0.6635, 0.6954], ["Hf", 0.4355, 0.8225, 0.8894], ["O", 0.6305, 0.1335, 0.4759], ["O", 0.6849, 0.3636, 0.8114], ["O", 0.8711, 0.6558, 0.8261], ["O", 0.6134, 0.5872, 0.8528], ["Pr", 0.5252, 0.772, 0.5241], ["Pr", 0.4418, 0.0295, 0.6313], ["Hf", 0.2335, 0.2814, 0.9416], ["O", 0.1903, 0.9828, 0.9471], ["O", 0.3722, 0.4102, 0.7923], ["O", 0.414, 0.2337, 0.9512], ["O", 0.5891, 0.8472, 0.8525], ["O", 0.0767, 0.0731, 0.7166], ["Hf", 0.6122, 0.1947, 0.7159], ["O", 0.4553, 0.086, 0.7112], ["Pr", 0.1848, 0.643, 0.9177]]}, "definitions": "The barrier for holes is the channel's valence edge less the insulator's, and that for electrons is the insulator's conduction edge less the channel's. By our own rule, the glass's valence edge passes over one filled level for every 20 anions, which in oxides usually puts it 0.2 to 0.7 eV under the highest, and with nitrogen can put it further. Its conduction edge passes over up to as many empty levels that are spread over fewer than ten atoms.", "run_times": ["r²SCAN and HSE06 on the channel's crystal in our DFT code (8 atoms): 41 s on 16 vCPUs (AMD EPYC).", "melt, quench and vibrations of the glass with PET-MAD, 6 runs (98 atoms): 1,016 to 1,277 s each on 4 vCPUs (Intel Xeon).", "r²SCAN relaxation of the glass in our DFT code, 6 runs (98 atoms): 283 to 910 s each on 16 vCPUs (AMD EPYC, Intel Xeon).", "levels of the glass in our DFT code, once with HSE06 and twice with dielectric-dependent PBE0, 6 runs (98 atoms): 601 to 1,090 s each on 16 vCPUs (Intel Xeon).", "melt and quench of the insulator on the channel with PET-MAD, 10 runs (226 atoms): 621 to 1,468 s each on 16 vCPUs (AMD EPYC, Intel Xeon).", "r²SCAN relaxation of the stack in our DFT code, 10 runs (226 atoms): 269 to 1,190 s each on 16 vCPUs (AMD EPYC, Intel Xeon)."]}